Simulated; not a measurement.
{"series": "Ions by the loss of OMe from SnHₙ(OMe), in the gas", "what_changes": "the number of H ligands, n", "about": "These values are gathered from the members' own records, and the series may have further members that aren't given here. A pair of members is compared in the methods that have both. The methods disagree on it if two put it in opposite orders, each by more than any stated margin, and it's otherwise too close to tell if one is within that margin. Signs are counted likewise. A percentage is null where the mean size is within the margin. Agreement between methods doesn't show that they're right.", "quantities": [{"quantity": "the threshold at 0 K of dissociative attachment, with the electron on what is lost, in eV", "methods_and_checks": ["A threshold is the least energy that an electron has to bring for the parts at rest, with no barrier or resonance calculated, and a negative one means that the step gives out energy. Single points in PySCF, in a triple-zeta basis with diffuse functions (quadruple zeta for CCSD(T)), on ωB97X-D3(BJ) structures, with a shared spin–orbit shift and, unless the value is vertical, zero-point energy. A member may never have been made. Each ion has the lowest form that any start reached. Other isomers weren't searched for, and may lie lower. Thresholds of attachment aren't checked against measurements."], "members": [{"member": "e⁻ + Sn(OMe) → Sn + OCH3⁻", "note": "One determinant may give only part of the spin–orbit lowering of the free Sn, so thresholds that produce it may be too high.", "ωB97M-V": 1.62, "PBE0-D3(BJ)": 1.62, "r²SCAN-D4": 1.66, "B2GP-PLYP-D3(BJ)": 1.69, "CCSD(T)": 1.64}, {"member": "e⁻ + SnH(OMe) → SnH + OCH3⁻", "ωB97M-V": 1.75, "PBE0-D3(BJ)": 1.73, "r²SCAN-D4": 1.74, "B2GP-PLYP-D3(BJ)": 1.82, "CCSD(T)": 1.8}, {"member": "e⁻ + SnH2(OMe) → SnH2 + OCH3⁻", "ωB97M-V": 0.66, "PBE0-D3(BJ)": 0.72, "r²SCAN-D4": 0.81, "B2GP-PLYP-D3(BJ)": 0.69, "CCSD(T)": 0.66}, {"member": "e⁻ + SnH3(OMe) → SnH3 + OCH3⁻", "ωB97M-V": 1.75, "PBE0-D3(BJ)": 1.69, "r²SCAN-D4": 1.64, "B2GP-PLYP-D3(BJ)": 1.81, "CCSD(T)": 1.82}], "agreement": {"margin": 0.05, "all methods": {"on_each_member's_sign": {"agree": 4, "disagree": 0}, "on_each_pair's_order": {"agree": 4, "disagree": 0, "too_close_to_tell": 2}}, "PBE0-D3(BJ) against ωB97M-V": {"on_each_member's_sign": {"agree": 4, "disagree": 0}, "on_each_pair's_order": {"agree": 5, "disagree": 0, "too_close_to_tell": 1}, "mean_difference": -0.005, "mean_absolute_difference_as_percent_of_the_mean_size": 2.4, "mean_absolute_difference_in_changes_between_members_as_percent_of_their_mean_size": 11.2}, "r²SCAN-D4 against ωB97M-V": {"on_each_member's_sign": {"agree": 4, "disagree": 0}, "on_each_pair's_order": {"agree": 4, "disagree": 0, "too_close_to_tell": 2}, "mean_difference": 0.0175, "mean_absolute_difference_as_percent_of_the_mean_size": 5.4, "mean_absolute_difference_in_changes_between_members_as_percent_of_their_mean_size": 24.4}, "B2GP-PLYP-D3(BJ) against ωB97M-V": {"on_each_member's_sign": {"agree": 4, "disagree": 0}, "on_each_pair's_order": {"agree": 5, "disagree": 0, "too_close_to_tell": 1}, "mean_difference": 0.0575, "mean_absolute_difference_as_percent_of_the_mean_size": 4.0, "mean_absolute_difference_in_changes_between_members_as_percent_of_their_mean_size": 3.8}, "CCSD(T) against ωB97M-V": {"on_each_member's_sign": {"agree": 4, "disagree": 0}, "on_each_pair's_order": {"agree": 5, "disagree": 0, "too_close_to_tell": 1}, "mean_difference": 0.035, "mean_absolute_difference_as_percent_of_the_mean_size": 2.4, "mean_absolute_difference_in_changes_between_members_as_percent_of_their_mean_size": 7.1}}}, {"quantity": "the threshold at 0 K of dissociative ionisation, in eV", "methods_and_checks": ["A threshold is the least energy that an electron has to bring for the parts at rest, with no barrier or resonance calculated, and a negative one means that the step gives out energy. Single points in PySCF, in a triple-zeta basis with diffuse functions (quadruple zeta for CCSD(T)), on ωB97X-D3(BJ) structures, with a shared spin–orbit shift and, unless the value is vertical, zero-point energy. A member may never have been made. Each ion has the lowest form that any start reached. Other isomers weren't searched for, and may lie lower. The check that follows covers only the members that are marked as within it. On 16 measured thresholds of dissociative ionisation (of halomethanes, three hydrides and three carbonyls), ωB97M-V is off by a mean of 0.25 eV (2.1%), which passes the limit of 3% that was set beforehand, as do its trends."], "members": [{"member": "e⁻ + Sn(OMe) → Sn⁺ + OCH3 + 2 e⁻", "ωB97M-V": 10.12, "PBE0-D3(BJ)": 10.15, "r²SCAN-D4": 10.3, "B2GP-PLYP-D3(BJ)": 10.26, "CCSD(T)": 10.31}, {"member": "e⁻ + SnH(OMe) → SnH⁺ + OCH3 + 2 e⁻", "ωB97M-V": 10.48, "PBE0-D3(BJ)": 10.46, "r²SCAN-D4": 10.6, "B2GP-PLYP-D3(BJ)": 10.59, "CCSD(T)": 10.64}, {"member": "e⁻ + SnH2(OMe) → SnH2⁺ (as loosely held pieces) + OCH3 + 2 e⁻", "note": "SnH2⁺ has 2 stretched or broken Sn–H bonds (2.47 Å) and 1 new H–H contact at a bonding distance (0.76 Å). Without the long bonds, its pieces are Sn (Hirshfeld charge +0.86) and H2 (Hirshfeld charge +0.14). So this value isn't comparable with an intact ion's.", "ωB97M-V": 9.84, "PBE0-D3(BJ)": 9.84, "r²SCAN-D4": 10.01, "B2GP-PLYP-D3(BJ)": 9.81, "CCSD(T)": 9.95}, {"member": "e⁻ + SnH3(OMe) → SnH3⁺ + OCH3 + 2 e⁻", "ωB97M-V": 10.78, "PBE0-D3(BJ)": 10.69, "r²SCAN-D4": 10.77, "B2GP-PLYP-D3(BJ)": 10.87, "CCSD(T)": 10.98}], "agreement": {"margin": 0.05, "all methods": {"on_each_member's_sign": {"agree": 4, "disagree": 0}, "on_each_pair's_order": {"agree": 6, "disagree": 0}}, "PBE0-D3(BJ) against ωB97M-V": {"on_each_member's_sign": {"agree": 4, "disagree": 0}, "on_each_pair's_order": {"agree": 6, "disagree": 0}, "mean_difference": -0.02, "mean_absolute_difference_as_percent_of_the_mean_size": 0.3, "mean_absolute_difference_in_changes_between_members_as_percent_of_their_mean_size": 11.9}, "r²SCAN-D4 against ωB97M-V": {"on_each_member's_sign": {"agree": 4, "disagree": 0}, "on_each_pair's_order": {"agree": 6, "disagree": 0}, "mean_difference": 0.115, "mean_absolute_difference_as_percent_of_the_mean_size": 1.2, "mean_absolute_difference_in_changes_between_members_as_percent_of_their_mean_size": 19.5}, "B2GP-PLYP-D3(BJ) against ωB97M-V": {"on_each_member's_sign": {"agree": 4, "disagree": 0}, "on_each_pair's_order": {"agree": 6, "disagree": 0}, "mean_difference": 0.0775, "mean_absolute_difference_as_percent_of_the_mean_size": 0.9, "mean_absolute_difference_in_changes_between_members_as_percent_of_their_mean_size": 16.7}, "CCSD(T) against ωB97M-V": {"on_each_member's_sign": {"agree": 4, "disagree": 0}, "on_each_pair's_order": {"agree": 6, "disagree": 0}, "mean_difference": 0.165, "mean_absolute_difference_as_percent_of_the_mean_size": 1.6, "mean_absolute_difference_in_changes_between_members_as_percent_of_their_mean_size": 9.4}}}, {"quantity": "the threshold at 0 K of dissociative attachment, with the electron on what remains, in eV", "methods_and_checks": ["A threshold is the least energy that an electron has to bring for the parts at rest, with no barrier or resonance calculated, and a negative one means that the step gives out energy. Single points in PySCF, in a triple-zeta basis with diffuse functions (quadruple zeta for CCSD(T)), on ωB97X-D3(BJ) structures, with a shared spin–orbit shift and, unless the value is vertical, zero-point energy. A member may never have been made. Each ion has the lowest form that any start reached. Other isomers weren't searched for, and may lie lower. Thresholds of attachment aren't checked against measurements."], "members": [{"member": "e⁻ + Sn(OMe) → Sn⁻ + OCH3", "ωB97M-V": 1.97, "PBE0-D3(BJ)": 1.74, "r²SCAN-D4": 1.69, "B2GP-PLYP-D3(BJ)": 2.07, "CCSD(T)": 1.94}, {"member": "e⁻ + SnH(OMe) → SnH⁻ + OCH3", "ωB97M-V": 2.13, "PBE0-D3(BJ)": 1.89, "r²SCAN-D4": 1.81, "B2GP-PLYP-D3(BJ)": 2.24, "CCSD(T)": 2.17}, {"member": "e⁻ + SnH2(OMe) → SnH2⁻ + OCH3", "ωB97M-V": 0.98, "PBE0-D3(BJ)": 0.86, "r²SCAN-D4": 0.85, "B2GP-PLYP-D3(BJ)": 1.08, "CCSD(T)": 1.03}, {"member": "e⁻ + SnH3(OMe) → SnH3⁻ + OCH3", "ωB97M-V": 1.35, "PBE0-D3(BJ)": 1.23, "r²SCAN-D4": 1.18, "B2GP-PLYP-D3(BJ)": 1.49, "CCSD(T)": 1.47}], "agreement": {"margin": 0.05, "all methods": {"on_each_member's_sign": {"agree": 4, "disagree": 0}, "on_each_pair's_order": {"agree": 6, "disagree": 0}}, "PBE0-D3(BJ) against ωB97M-V": {"on_each_member's_sign": {"agree": 4, "disagree": 0}, "on_each_pair's_order": {"agree": 6, "disagree": 0}, "mean_difference": -0.178, "mean_absolute_difference_as_percent_of_the_mean_size": 11.0, "mean_absolute_difference_in_changes_between_members_as_percent_of_their_mean_size": 11.5}, "r²SCAN-D4 against ωB97M-V": {"on_each_member's_sign": {"agree": 4, "disagree": 0}, "on_each_pair's_order": {"agree": 6, "disagree": 0}, "mean_difference": -0.225, "mean_absolute_difference_as_percent_of_the_mean_size": 14.0, "mean_absolute_difference_in_changes_between_members_as_percent_of_their_mean_size": 16.7}, "B2GP-PLYP-D3(BJ) against ωB97M-V": {"on_each_member's_sign": {"agree": 4, "disagree": 0}, "on_each_pair's_order": {"agree": 6, "disagree": 0}, "mean_difference": 0.113, "mean_absolute_difference_as_percent_of_the_mean_size": 7.0, "mean_absolute_difference_in_changes_between_members_as_percent_of_their_mean_size": 3.2}, "CCSD(T) against ωB97M-V": {"on_each_member's_sign": {"agree": 4, "disagree": 0}, "on_each_pair's_order": {"agree": 6, "disagree": 0}, "mean_difference": 0.045, "mean_absolute_difference_as_percent_of_the_mean_size": 3.7, "mean_absolute_difference_in_changes_between_members_as_percent_of_their_mean_size": 11.3}}}]}